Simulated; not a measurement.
{"material": "AuZn₃ with Pb on 7 of 24 Zn sites", "family": "alloyed compounds of solder joints and wire bonds", "design": {"compound": "AuZn3", "pad_additive": "none", "pad_percent": 10, "solder_additive": "Pb", "solder_percent": 30}, "formula": "Au8Zn17Pb7", "started_from": "a measured structure of the plain compound (Zeitschrift für Metallkunde 49, 234, 1958; Crystallography Open Database 1510324)", "space_group_of_that_start": "Pm-3n", "method": "r²SCAN, at 0 K, with the cell and atoms relaxed and without spin–orbit coupling", "check_against_measurements": {"summary": "For plain compounds the change of volume passed its check against diffraction, where differences between two missed by 1.6 percentage points (root mean square, 106 crystals), or 2.1 for those of Fe and Co (19). So did an additive's effect on it in alloys without Fe or Co, missing by 0.8 in 10 series. The heat was compared with calorimetry on 52 crystals, and on 11 additions, whose effects it missed by 3.7 kJ for each mole of atoms, against a bar of 2.5, and the energy above rivals is unchecked.", "properties": {"change of volume": {"bar": "missed, with an error in an additive's effect of 1.01 percentage points in alloys with Fe or Co, the only ones that missed, against a bar of 1 and 1.7 for predicting no change", "least_change_taken_as_resolved": "2.2 percentage points"}, "heat of reaction": {"bar": "missed, with an error in a change of 11 kJ for each mole of atoms, against a bar of 8 and 27 for predicting no change", "least_change_taken_as_resolved": "11.1 kJ/mol of atoms"}}}, "warnings": "The compound is in the lowest of the ordered structures that were tried, which isn't always the one that is known, and it may form only when hot or under pressure. Most measured compounds of Cu, Ni, Fe and Co give out more heat than is calculated, so a positive heat needn't mean that one doesn't form. The rivals are the elements and a list of binary compounds, calculated in the same way, with no solid solutions or ternary compounds. Phonons aren't tested.", "volume_change_on_forming_from_the_solid_elements_percent": 4.71, "heat_of_formation_kJ_per_mole_of_atoms": -7.24, "energy_above_its_rivals_kJ_per_mole_of_atoms": 7.15, "rivals_lowest_mixture_by_shares_of_the_atoms": {"Pb": 0.219, "AuZn": 0.219, "AuZn3": 0.562}, "largest_move_of_an_atom_on_relaxing_angstrom": 1.39, "largest_strain_of_the_cells_shape_percent": 21.3, "passes_the_test_of_stability": false, "test_of_stability": "On relaxing, no atom moves by over 0.6 Å and the cell's shape strains by at most 12%. The crystal also lies at most 5 kJ for each mole of atoms above its rivals, or, if the compound without additives already lies above its own rivals, at most 5 kJ more than that.", "volume_cubic_angstrom_per_atom": 19.756, "density_g_per_cm3": 10.868, "structure_before_relaxing": {"cell_angstrom": [[8.5979, 0.0, 0.0], [0.0, 8.5979, 0.0], [0.0, 0.0, 8.5979]], "symbols": ["Au", "Au", "Au", "Au", "Au", "Au", "Au", "Au", "Pb", "Zn", "Pb", "Zn", "Zn", "Pb", "Zn", "Zn", "Zn", "Zn", "Pb", "Zn", "Zn", "Zn", "Zn", "Pb", "Pb", "Zn", "Zn", "Zn", "Pb", "Zn", "Zn", "Zn"], "fractional_positions": [[0.0, 0.0, 0.0], [0.5, 0.5, 0.5], [0.25, 0.0, 0.5], [0.75, 0.0, 0.5], [0.5, 0.75, 0.0], [0.5, 0.25, 0.0], [0.0, 0.5, 0.75], [0.0, 0.5, 0.25], [-0.0, 0.165, 0.3], [-0.0, 0.835, 0.7], [0.335, 0.5, 0.8], [0.665, 0.5, 0.2], [0.0, 0.835, 0.3], [-0.0, 0.165, 0.7], [0.665, 0.5, 0.8], [0.335, 0.5, 0.2], [0.3, 0.0, 0.165], [0.7, 0.0, 0.835], [0.8, 0.335, 0.5], [0.2, 0.665, 0.5], [0.3, 0.0, 0.835], [0.7, 0.0, 0.165], [0.8, 0.665, 0.5], [0.2, 0.335, 0.5], [0.165, 0.3, 0.0], [0.835, 0.7, 0.0], [0.5, 0.8, 0.335], [0.5, 0.2, 0.665], [0.835, 0.3, 0.0], [0.165, 0.7, 0.0], [0.5, 0.8, 0.665], [0.5, 0.2, 0.335]]}, "structure_after_relaxing": {"cell_angstrom": [[7.8779, 0.6082, 0.0745], [0.7172, 10.227, 0.1402], [0.0605, 0.0731, 7.8909]], "symbols": ["Au", "Au", "Au", "Au", "Au", "Au", "Au", "Au", "Pb", "Zn", "Pb", "Zn", "Zn", "Pb", "Zn", "Zn", "Zn", "Zn", "Pb", "Zn", "Zn", "Zn", "Zn", "Pb", "Pb", "Zn", "Zn", "Zn", "Pb", "Zn", "Zn", "Zn"], "fractional_positions": [[-0.02421, -0.03785, -0.01971], [0.55014, 0.56263, 0.48998], [0.24739, -0.05478, 0.4864], [0.71581, -0.0578, 0.4781], [0.51942, 0.75771, -0.01099], [0.4496, 0.12677, -0.01928], [0.03965, 0.61095, 0.74174], [0.04582, 0.59766, 0.23401], [-0.04401, 0.13644, 0.33566], [-0.01088, 0.87111, 0.66637], [0.38558, 0.49088, 0.84587], [0.7273, 0.55128, 0.19514], [-0.00323, 0.85025, 0.29629], [0.06043, 0.19162, 0.76138], [0.72138, 0.5755, 0.78413], [0.38627, 0.57946, 0.20432], [0.27076, -0.04548, 0.14897], [0.6881, -0.04007, 0.81421], [0.67202, 0.28974, 0.59511], [0.22487, 0.69108, 0.48952], [0.28675, -0.05785, 0.8254], [0.68376, -0.04011, 0.14564], [0.8347, 0.66881, 0.48604], [0.24765, 0.38669, 0.48707], [0.15727, 0.33052, 0.10196], [0.85359, 0.72735, -0.00713], [0.5127, 0.79629, 0.3191], [0.44316, 0.10171, 0.64108], [0.71729, 0.30149, 0.02306], [0.18845, 0.73215, -0.01157], [0.51415, 0.7904, 0.65399], [0.43837, 0.11536, 0.31817]]}, "additives_sites": "One ordered arrangement, the lowest that the learned potential PET-MAD found on relaxing candidates. It also gave the starting volume.", "unused_percentage": "Where the design's additive is \"none\", nothing is added, and the percentage beside it has no effect.", "run_times": ["search of arrangements with the learned potential PET-MAD (32 atoms): 287 s on 16 vCPUs (AMD EPYC).", "r²SCAN relaxation of the cell (32 atoms): 4,840 s on 16 vCPUs (Intel Xeon).", "r²SCAN relaxation of the cell (32 atoms): 4,090 s on 60 vCPUs (AMD EPYC).", "r²SCAN bands in the DFT code (32 atoms): 215 s on 60 vCPUs (Intel Xeon)."]}